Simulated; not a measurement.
{"formula": "CrPd3Au2", "space_group": "Cmmm", "property": "relaxed structure and formation energy", "method": {"name": "r²SCAN", "program": "dft", "known_error": "On magnetic metals in our tests, it missed measured formation enthalpies by 0.08 eV per atom and volumes by 2% on average. Its competing phases and elements may have used any of our builds. Put on one zero, their energies agreed within 0.13 meV per atom in nine of ten, but about one magnetic run in fifty ended in another state."}, "notes": ["A learned potential took the relaxation's first steps, and DFT finished it. No distortion of lower symmetry was looked for, except any that an order of spins or orbitals brings, so the crystal may be unstable against one.", "The values with spin–orbit coupling rest on a further run, with no atom moved and the spins started along c. All the others leave it out.", "The hull is built from a list of measured and predicted phases of these elements, in the same method. Most of those were relaxed by a learned potential and then loosely by DFT, which in a few left the potential's cell as it was.", "In our tests the cohesive energies of 22 transition metals missed by 0.4 eV per atom on average, and a compound carries its elements' errors in proportion.", "The states at the Fermi level are averaged over about 0.1 eV.", "A label such as Pd1 counts that element's sites, in the structure's order.", "The formation energy is relative to antiferromagnetic bcc Cr, fcc Pd (ferromagnetic in r²SCAN, unlike the real metal; the moments lower that metal by about 10 meV per Pd atom) and fcc Au.", "Our list of phases has no other structure of this formula, so none was compared.", "r²SCAN puts the magnetic metals Cr, Fe and Co too low in energy beside many of their compounds, so one that has been made can seem unstable, most of all where that element is among its competing phases. In our tests, the formation energies of CoSb, Co₂P, Zr₂Co, HfCo₂, FeGe, FeSi and Cr₃Si lay about 0.1 to 0.2 eV per atom above measured ones, but those of Pt's alloys with Cr or Fe (CrPt₃, FePt, FePt₃ and Fe₃Pt) lay about as far below.", "r²SCAN can give a metal moments that are too large, or that the real one lacks, and can choose the wrong order."], "structure": {"cell": {"a": 3.997, "b": 12.071, "c": 3.905}, "sites": [["Cr", "2a", 0, 0, 0], ["Pd", "2c", 0.5, 0, 0.5], ["Pd", "4j", 0, 0.1638, 0.5], ["Au", "4i", 0, 0.337, 0]], "relaxed_in": "r²SCAN", "before_relaxation": {"source": "a guess, made by putting other elements into another crystal's structure, and relaxing or resizing it with learned potentials", "space_group": "Cmmm", "cell": {"a": 4.021, "b": 12.108, "c": 3.876}, "sites": [["Cr", "2a", 0, 0, 0], ["Pd", "2c", 0.5, 0, 0.5], ["Pd", "4j", 0, 0.1627, 0.5], ["Au", "4i", 0, 0.3362, 0]]}}, "values": {"formation_energy_eV_per_atom": -0.163, "energy_above_hull_meV_per_atom": 1, "cohesive_energy_eV_per_atom": 3.93, "band_gap_eV": 0.0, "states_at_fermi_level_per_eV_per_atom": 0.78, "unenhanced_sommerfeld_coefficient_mJ_per_K2_per_mol_of_atoms": 1.83, "density_g_per_cm3": 13.49, "volume_Å3_per_atom": 15.7, "magnetic_order": "antiferromagnetic", "kind_of_order_is_decided_in_this_method": true, "net_moment_μB_per_formula_unit": 0.0, "formation_energy_with_spin_orbit_eV_per_atom": -0.17, "band_gap_with_spin_orbit_eV": 0.0, "states_at_fermi_level_with_spin_orbit_per_eV_per_atom": 0.77, "dimensions_of_bonding": 3, "is_polar": false, "nearest_neighbours_Å": {"Pd–Au": 2.77, "Cr–Pd": 2.78}, "neighbours": {"Cr": "8 Pd (4 at 2.78 and 4 at 2.79 Å) and 4 Au at 2.80 Å [cuboctahedron]", "Pd1": "4 Au at 2.77 Å, 4 Cr at 2.79 Å and 4 Pd at 2.81 Å [cuboctahedron]", "Pd2": "2 Cr at 2.78 Å, 6 Au (4 at 2.79 and 2 at 2.86 Å) and 4 Pd (2 at 2.81 and 2 at 2.89 Å) [cuboctahedron]", "Au": "8 Pd (2 at 2.77, 4 at 2.79 and 2 at 2.86 Å), 2 Cr at 2.80 Å and 2 Au at 2.90 Å [cuboctahedron]"}, "shortest_distances_of_other_pairs_Å": {"Cr–Cr": 3.9}, "lowest_mixture_of_other_formulas": [{"formula": "CrPd2Au", "space_group": "P4/mmm", "share_of_atoms": 0.667, "formation_energy_eV_per_atom": -0.19, "structure_is_from": "Alexandria"}, {"formula": "PdAu", "space_group": "I4_1/amd", "share_of_atoms": 0.333, "formation_energy_eV_per_atom": -0.111, "structure_is_from": "our own calculations"}], "energy_above_that_mixture_meV_per_atom": 1}, "notes_on_the_results": {"notes": ["The relaxed crystal is itself among the listed phases, one built by analogy with a form of TiPd₃Au₂."]}, "run_times": {"relaxation_and_ground_state": ["The learned potential PET-OMat, first guess at the structure, which DFT may not use (6 atoms): 10 s on 4 vCPUs (AMD EPYC).", "r²SCAN single point, 6 runs (6 atoms, spin-polarised): from 9 s (120 k-points) to 31 s (864 k-points) on 4 vCPUs (AMD EPYC), summing to 1.8 min.", "r²SCAN single point, 6 runs (12 atoms, spin-polarised): from 10 s (240 k-points, light settings) to 28 s (486 k-points) on 16 vCPUs (AMD EPYC), summing to 94 s.", "r²SCAN relaxation, 2 runs (spin-polarised): 11 s (6 atoms, 378 k-points, 5 steps) and 30 s (12 atoms, 245 k-points, 6 steps) on 16 vCPUs (AMD EPYC).", "r²SCAN relaxation (12 atoms, 486 k-points, spin-polarised, 4 steps): 41 s on 16 vCPUs (AMD EPYC).", "r²SCAN single point (12 atoms, 270 k-points, spin-polarised, light settings): 18 s on 16 vCPUs (AMD EPYC).", "r²SCAN single point with band energies (12 atoms, 486 k-points, bands at 320 k-points, spin-polarised): 62 s on 16 vCPUs (AMD EPYC).", "r²SCAN single point with density of states (12 atoms, 96 k-points, 768-point k-mesh for the density of states, spin-polarised): 31 s on 16 vCPUs (AMD EPYC).", "r²SCAN+SOC single point with density of states (12 atoms, 96 k-points, 768-point k-mesh for the density of states): 89 s on 16 vCPUs (AMD EPYC).", "Together these used 1.8 vCPU-hours."]}}